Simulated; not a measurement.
{"film": "amorphous In–Ga–Zn oxide (In:Ga:Zn = 1:1:2)", "defect": "one added Cl", "series": "Added Cl atoms in amorphous In–Ga–Zn oxide (In:Ga:Zn = 1:1:2), from site to site", "method": "Plane-wave PAW DFT in our DFT code, at the one k-point (¼, ¼, ¼) and at the film's own fixed lattice. r²SCAN found the structures, with the middle of a smooth cutoff at 330 eV in the searches and then at 540 eV. HSE06, DD-PBE0 and HISS are single points at those structures, at 510 eV. DD-PBE0 has 1/ε∞ = 0.28 of exact exchange, by the film's calculated ε∞, and HISS is a double range-separated hybrid. An even number of electrons was relaxed without spin, and then tested for a lower magnetic state in r²SCAN, but not in the hybrids. \"HSE06, relaxed\" is no single point, but has each structure converged again in HSE06. At each charge DFT relaxed starting structures about the site. Where a first round of those gave a form of the wanted sort, with an even number of electrons, a learned potential proposed more. The lowest form of that sort was taken, which needn't be the lowest in the cell. Where hops were searched, it then settled, step by step, into any lower minimum that it reaches with its charge kept, either over less than 0.2 eV or, if that minimum is no hop away, by a way no higher than its lowest hop. The film wasn't annealed about it. Only the ion Cl⁻ was searched, between the film's atoms or in the place of an O that it pushes out. The first starts lay within about 3.5 Å of the chosen O, and were followed wherever they relaxed to. A formation energy has the Fermi level at the same method's conduction edge, counts Cl from ½Cl₂ at rest, and has Kumagai and Oba's correction for a charge's images. The edges are from a 2×2×2 mesh through Γ. Electrons that spread over more than a quarter of the atoms are the band's, and give no value. Atoms' charges and spins, lengths and harmonic wavenumbers are r²SCAN's, the last with all but the defect's own atoms held. A free energy adds the ideal gases, those atoms' modes and an O₂'s spin states, less the chosen O's three modes for each O of the film that those atoms include or replace, and no other change in the film's vibrations or edges. To see whether the glass itself had relaxed, each of r²SCAN's forms was undone and relaxed, which can miss a gain. A form one hop away wasn't, and may include one. It's the end of a hop that was recorded, and others may end lower. In, Ga and Zn count as bonded to O, F or N within 2.65, 2.35 and 2.5 Å, and to Cl within 0.35 more. Two anions are bonded within 2.1 Å, or 2.3 with Cl. A metal's count of O leaves out an added O₂. Its bond to O is broken or made if it passes that length by 0.15 Å on both sides. Coordinates are in Å from the middle of the defect's anions, or from the O that has most of a lone hole, as are a form's distances to the chosen site and to other forms. The film's change leaves out any atom that is added or taken out, with its bonds.", "film's_making": "The film is modelled by 8 cubic, periodic and stoichiometric cells of 162 atoms, with no surface and no hydrogen of their own. A learned potential cooled each from a melt, at 30 K/ps from 1,900 to 700 K, at no pressure. Most compositions were cooled more slowly, but those like this one then tend to crystallise. r²SCAN relaxed the cells to zero pressure, though a cube keeps a shear stress of about 1 GPa, and aged them: it put a vacancy (neutral, and +2) or a proton at each O, or a hydride beside each metal atom, relaxed, undid that and relaxed again, and kept any form that was over 0.04 eV lower with no O–O or metal–metal bond. A wider search can still find lower ones. A sputtered or ALD film isn't made so, and its structure may differ.", "known_errors": "At 30 sites of ten such defects in three compositions, r²SCAN's search was repeated with up to twice the starts and other random shakes. Of their 55 forms, 51 kept their energy within 0.05 eV. The other four differed by 0.3 to 0.5 eV (20 to 35% of r²SCAN's mean gap), two each way, so a search can miss a lower form. In cells four times as large, relaxed again in r²SCAN at the lower cutoff and with no new search, 55 formation energies moved by 0.13 eV, and 39 levels by 0.12 (root mean squares; both about 9% of that gap). Those of charged added O, of two holes and of two trapped electrons moved by up to 0.5. At the same structures, 16 r²SCAN levels differed in VASP by 0.04 eV, and 47 formation energies by 0.08 (root mean squares; 3 and 6% of that gap).", "lab_check": "No energy or level of this defect in an amorphous film was compared with a measurement, so those and their trends with composition are unchecked. In crystals, the enthalpies of making ZnCl₂, GaCl₃ and InCl₃ from their metals' oxides and Cl₂, with O₂ given off, were compared with measured ones, at 298 K and with r²SCAN's harmonic modes. HSE06's were 0.06 eV off for each Cl (a root mean square; 25% of these small enthalpies), within our bar of 0.2 eV, r²SCAN's 28%, DD-PBE0's 24% and HISS's 9%. HSE06's changes between metals were off by 12% of the measured changes, within our bar of 50%. None has dispersion, which would lower these open crystals, so errors may cancel there. HSE06's gap of amorphous InGaZnO₄ is 21% under measured ones, and DD-PBE0's and HISS's are 8 to 9% over.", "cell": {"atoms": "In18 Ga18 Zn36 O90", "side_Å": 12.91, "film's_density_g/cm³": 5.67}, "site": "cell 7, site 108, an O that was chosen at random, apart from its cell's others", "cell's_gap_eV": {"r²SCAN": 1.4, "HSE06": 2.58, "DD-PBE0": 3.57, "HISS": 3.47, "HSE06, relaxed": 2.64}, "calculated_static_permittivity_in_the_correction": 11.5, "charges": [{"charge": "−1", "starting_structures": "45", "it_is": "a chloride ion", "its_anions": [{"atom": "Cl", "its_metals_(and_how_many_O_each_has)": "Zn at 2.34 Å (3 O), Zn at 2.38 Å (3 O)", "Bader_charge_e": -0.65}], "from_the_chosen_site_Å": 6.51, "film's_change": {"furthest_move": "O by 1.74 Å", "move_over_0.5_Å": "2 O and 1 Zn", "bonds_broken": "2 Zn–O", "bonds_made": "1 Ga–O and 3 Zn–O"}, "atoms_within_3.5_Å_xyz": "Cl 0.00 0.00 0.00; Zn 0.61 -0.38 2.23; Zn -0.88 -2.13 0.61; O 0.60 -2.32 1.93; O -1.33 -0.11 2.84; O -1.67 -1.64 -2.20; O 2.84 1.26 -0.95; O 0.51 0.41 -3.24; Ga -1.40 -0.08 -3.02; O -2.86 1.75 0.47", "its_own_atoms'_wavenumbers_cm⁻¹": [254, 165, 114], "formation_energy_eV": {"r²SCAN": -1.76, "HSE06": -1.66, "DD-PBE0": -2.12, "HISS": -2.11, "HSE06, relaxed": -1.68}, "of_which_the_images'_correction_in_r²SCAN_eV": 0.11, "to_add_for_a_free_energy_eV": {"against": "1 bar of Cl₂", "100 °C": 0.33}}], "notes": ["At charge −1, this is the form into which it settled while its hops were searched, 0.85 eV under the first search's lowest in r²SCAN."], "note_on_the_runs": "A run of rough relaxations has up to four, with the time of all and the steps of the longest.", "run_times": ["rough r²SCAN relaxations of a search, in our DFT code, 14 runs (162 to 163 atoms): 165 to 1,890 s each on 4 vCPUs (AMD EPYC, Intel Xeon).", "relaxations with a learned potential, and not DFT (163 atoms): 7 s on one shared H100.", "r²SCAN relaxation and single point, in our DFT code, 2 runs (163 atoms): 185 to 331 s each on 8 vCPUs (AMD EPYC, Intel Xeon).", "single points in HSE06, DD-PBE0, HISS, with the search for lower states, in our DFT code (163 atoms): 49 s on one H100.", "HSE06 relaxation and single point, in our DFT code (163 atoms): 30 s on one H100.", "r²SCAN force constants by finite differences, in our DFT code, 3 runs (162 to 163 atoms): 149 to 858 s each on 8 vCPUs (AMD EPYC, Intel Xeon).", "the molecule Cl₂ in each method, with its modes, in our DFT code (2 atoms): 194 s on 8 vCPUs (Intel Xeon).", "single points in HSE06, DD-PBE0, HISS, with the search for lower states, in our DFT code (163 atoms): 908 s on 16 vCPUs (AMD EPYC).", "HSE06 relaxation and single point, in our DFT code (163 atoms): 1,211 s on 16 vCPUs (Intel Xeon).", "rough r²SCAN relaxations of a search, in our DFT code (162 atoms): 50 s on 8 vCPUs (AMD EPYC).", "r²SCAN relaxation and single point, in our DFT code (162 atoms): 19 s on one H200.", "single points in HSE06, DD-PBE0, HISS, with the search for lower states, in our DFT code (162 atoms): 43 s on one H200.", "HSE06 relaxation and single point, in our DFT code (162 atoms): 20 s on one H200.", "single points in r²SCAN, HSE06, DD-PBE0, HISS, with the search for lower states, in our DFT code (162 atoms): 115 s on one H200.", "single points in HSE06, with the search for lower states, in our DFT code (162 atoms): 37 s on one H200."]}